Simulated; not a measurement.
{"formula": "Ca2AgZn3", "space_group": "Fmmm", "property": "Bader charges", "method": {"name": "r²SCAN, with Bader's analysis of the density", "program": "our DFT code", "known_error": "In our tests on over 100 crystals, our DFT code's and VASP's mean charges of an element differed by 0.01 e in the median, and by about 0.3 e at most, in perchlorates, where our DFT code's match a calculation with all the electrons."}, "notes": ["A Bader charge is not an oxidation state: in a salt it's usually smaller, and in an alloy it also counts how the atoms share the space.", "Our own script averages the atoms' charges, and gives any maximum of the density on a bond between two like atoms of a non-metal or metalloid to those atoms.", "Electrons between the atoms, as in an electride, count as an atom's unless the density has a maximum there."], "values": {"mean_charges_e": {"Ca": 1.39, "Ag": -0.98, "Zn": -0.6}, "mean_basin_volumes_Å3": {"Ca": 14.7, "Ag": 29.4, "Zn": 24.6}}, "structure": {"cell": {"a": 7.617, "b": 8.961, "c": 15.532}, "sites": [["Ca", "8f", 0.25, 0.25, 0.25], ["Ca", "8g", 0.2451, 0, 0], ["Ag", "8i", 0, 0, 0.167], ["Zn", "8i", 0, 0, 0.3366], ["Zn", "16m", 0, 0.245, 0.4182]], "relaxed_in": "r²SCAN", "starting_structure": "a calculated one from the Alexandria database"}, "ground_state": {"method": "r²SCAN", "program": "our DFT code", "energy_above_hull_meV_per_atom": 28, "magnetic_order": "none"}, "notes_on_the_results": {"notes": ["The remaining notes are on the crystal's structure and ground state.", "Another structure of this formula, one from the Materials Project in space group Cm, lies 27 meV per atom below the crystal."]}, "run_times": {"this_property": ["Our DFT code, r²SCAN single point with Bader charges (12 atoms, 400 k-points): 15 s on 16 vCPUs (AMD EPYC)."]}}